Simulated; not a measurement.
{"property": "formation energy and charge levels of a defect in a 2D semiconductor or insulator", "host": "monolayer h-BN (honeycomb)", "formula": "BN", "defect": "the atoms of OH₂ on a site of N", "symbol": "OH₂_N", "series": ["Groups on a site of N, in monolayer h-BN, with what is put in changing", "Monolayers with OH₂ on the site of an anion, with the host changing"], "method": "Plane-wave PAW DFT in our DFT code, on a free-standing monolayer that repeats only in its plane, with no symmetry and no vibrations. r²SCAN+rVV10 made 61 rough relaxations in a cell of 50 sites at one k-point, from different sites, remade bonds, random moves and net spins, and from the lowest neutral shapes among 120 relaxations in a learned potential. The search had no starts from the learned potential PET-MAD. In 3,051 other cases its starts gave a neutral form over 0.1 eV (4% of a typical gap) below the other first starts' in 1.0%, and such a form of another defect in 2.4%. That test covered only neutral states. r²SCAN+rVV10 relaxed the lowest few at each charge in the main cell of 162 sites at Γ, and HSE06, which has no dispersion here, relaxed the lowest few of those, and each charge's shape at the next. r²SCAN+rVV10 also tried HSE06's lowest. rev-vdW-DF2 relaxed only r²SCAN+rVV10's lowest, or failing that HSE06's. Each of these three functionals has its own lattice, which is held. Forces were brought under 0.025 eV/Å. The charges from −2 to +2 were tried. The screened hybrid is a single point on HSE06's structure. It is r²SCAN with a share of exact exchange that follows the sheet's calculated screening, from 18% at short range to 100% at long range. Spin–orbit coupling is only in the values that name it, which are single points with any moment along the normal. Each listed charge's lowest state in the main cell was tested by our DFT code's search for lower electronic states. A charged cell is corrected to a lone defect by our own form of the dielectric-slab correction (after Komsa and others, Phys. Rev. X 4, 031044), with r²SCAN+rVV10's static polarisabilities and the far atoms' potentials.", "lab_check_and_known_error": "This kind missed its lab check for levels, sites and ionisation energies, and passed it for the type of doping. The levels were measured by tunnelling in Mo and W dichalcogenides on substrates, while these sheets are free, and are themselves uncertain by 0.1 to 0.35 eV. With spin–orbit shifts added, HSE06's one-electron levels missed 21 measured depths by 0.30 eV on average (14% of the gap, against a mark of 10%), mostly by being shallower, and ordered 87% of clearly different pairs rightly. Its charge transition levels missed 12 by 0.29 eV (15%), the screened hybrid's by 0.27 (14%), and both ordered only 55% rightly. HSE06 had the measured type of doping in 24 of 26 cases, and the site, shape or spin in 10 of 14, some of them measured on thicker crystals, and two hosts' ionisation energies missed by 3% on average. Before doubtful measurements were set aside those were 25 of 29, 10 of 15 and, for three hosts, 6%. No formation energy was checked against a measurement. In r²SCAN+rVV10, and mostly in Mo and W dichalcogenides, a cell about twice as large moved formation energies and levels by 0.02 eV on average (under 1% of the mean energy or gap), though a shallow carrier's can move by 0.2. In that functional VASP repeated 49 formation energies to 0.02 eV on average (0.7% of their mean size), and 99 levels to under 0.01 eV (0.3% of the gap). In 59 cases from across this kind, a search with three times the starts found an HSE06 state that was over 0.1 eV lower (4% of a typical gap) at 10 of 195 charges, by up to 0.85 eV, though at none in a Mo or W dichalcogenide.", "definitions": "A defect counts as named while its guests stay near their sites and no other atom leaves its own by most of a bond. Other defects of the same atoms, such as swaps, weren't searched in full. Charge transition levels are thermodynamic, between the lowest shapes and spins found at each charge, and include the weakly screened energy of charging a sheet in vacuum. Of the band gaps, only the screened hybrid's and G₀W₀'s have that energy too, so a level just beyond another method's edge (a negative depth) can be inside a free sheet's gap. The screened hybrid's depths can be a few tenths of an eV too large, as its gap is mostly wider than G₀W₀'s and lacks spin–orbit coupling. A substrate or a dielectric would narrow the gap, and make donors and acceptors shallower. A carrier spreads over the cell if its mean weight on the outer half of the atoms is over 60% of that on all. A charge that is only such a carrier isn't counted, and a method that doesn't hold a charge has no value for its levels. A defect that is positive at mid-gap acts as a donor, and one that is negative as an acceptor, while a neutral one may still be a deep trap. There two charges are given where a level lies within 0.1 eV, and a neutral defect's spread carrier counts as given up. The screening length is 2π times the in-plane polarisability. One-electron levels are Kohn–Sham eigenvalues above that method's valence band, aligned by the far atoms with no charge correction. They're among the ten bands on either side of the last filled one, less those that spread over the cell. Without spin or spin–orbit coupling each holds two electrons. HSE06's solid reservoirs have r²SCAN+rVV10's cells, which are scaled to its own minimum unless they hold layers, chains or molecules. In a limit that is rich in one of the host's elements, the monolayer sets the other's, and no further compound is considered. A method in which the monolayer is unstable against its elements has no such limits. Heights count from the bent sheet, and nearest atoms are in Å from the defect's middle, with z along the normal. Moments are Hirshfeld's. A small v is a vacancy.", "notes": ["The bottom of this sheet's conduction band is a weakly bound state near the vacuum level, so depths from it are less sure.", "In HSE06 and r²SCAN+rVV10 neutral OH₂_N is metastable, since the same atoms are lower as another defect, which is described at the end. No barrier between them was calculated, and no other neutral value is of that form.", "OH₂_N(0) is counted, in r²SCAN+rVV10 and the runs that start from it, with another shape. There: One O lies 0.22 Å along the normal from a site of N, with 3 B at 1.42 and 1.56 (×2) Å. One H lies 1.56 Å along the normal and 1.23 Å sideways from a site of N, with 1 B at 1.27 Å. One H lies 1.56 Å along the normal and 1.24 Å sideways from a site of N, with 1 B at 1.28 Å. The sheet bends by 0.4 Å across the cell.", "OH₂_N(-1) bends or strains the whole cell, so its energy depends on the cell's size.", "At the charge +2, r²SCAN+rVV10 didn't hold a further hole at the defect.", "At the charge +1 the atoms ended in HSE06 as another defect than when neutral, or didn't settle, so the levels and the stable charges leave it out.", "At the charge -2, r²SCAN+rVV10 didn't hold a further electron at the defect."], "host_values": {"lattice_constants_Å": {"HSE06": [2.495], "r²SCAN+rVV10": [2.499], "rev-vdW-DF2": [2.509]}, "bonds_in_HSE06_Å": {"B–N": [1.44]}, "band_gap_eV": {"HSE06": 5.67, "screened hybrid": 7.72, "r²SCAN+rVV10": 5.21, "rev-vdW-DF2": 4.36, "r²SCAN+rVV10 with spin–orbit coupling": 5.21, "G₀W₀ from r²SCAN, on HSE06's structure": 7.34}, "valence_band_from_the_vacuum_eV": {"HSE06": -6.57, "screened hybrid": -7.85, "r²SCAN+rVV10": -6.04, "rev-vdW-DF2": -5.97, "r²SCAN+rVV10 with spin–orbit coupling": -6.04}, "static_screening_length_in_r²SCAN+rVV10_Å": 8.6, "formation_energy_eV_per_formula_unit": {"HSE06": -2.67, "r²SCAN+rVV10": -2.69, "rev-vdW-DF2": -2.55}}, "formation_energy_when_neutral_eV": {"caution": "Some of these results are doubtful; see the notes after them.", "from O₂ gas, H₂ gas and N₂ gas": {"HSE06": 1.77, "r²SCAN+rVV10": 1.46, "rev-vdW-DF2": 1.27}, "on the two limits": "They are lower bounds, since a guest's own compounds with the host's elements may form first, which can raise them by several eV.", "B-rich, with O from O₂ gas and H from H₂ gas": {"HSE06": -0.89, "r²SCAN+rVV10": -1.23, "rev-vdW-DF2": -1.28}, "N-rich, with O from O₂ gas and H from H₂ gas": {"HSE06": 1.77, "r²SCAN+rVV10": 1.46, "rev-vdW-DF2": 1.27}, "notes_on_the_results": {"caution": ["At the charge 0, r²SCAN+rVV10 has another shape or spin than HSE06, and rev-vdW-DF2 starts from that. At the charge 0 the same atoms were 0.3 eV lower as another defect, in HSE06, which isn't counted."]}}, "charge_with_the_Fermi_level_at_mid_gap": {}, "charges_stable_within_the_gap": {"HSE06": [0, -1], "screened hybrid": [0, -1]}, "charge_transition_levels": [{"transition": "(0/-1)", "caution": "Some of these results are doubtful; see the notes after them.", "from_the_vacuum_eV": {"HSE06": -4.44, "screened hybrid": -4.53, "r²SCAN+rVV10": -4.25, "rev-vdW-DF2": -4.32, "r²SCAN+rVV10 with spin–orbit coupling": -4.25}, "above_the_valence_band_eV": {"HSE06": 2.13, "screened hybrid": 3.31, "r²SCAN+rVV10": 1.8, "rev-vdW-DF2": 1.65, "r²SCAN+rVV10 with spin–orbit coupling": 1.79}, "below_the_conduction_band_eV": {"HSE06": 3.54, "screened hybrid": 4.41, "r²SCAN+rVV10": 3.41, "rev-vdW-DF2": 2.71, "r²SCAN+rVV10 with spin–orbit coupling": 3.41}, "notes_on_the_results": {"caution": ["At the charge 0, r²SCAN+rVV10 has another shape or spin than HSE06, and rev-vdW-DF2 starts from that. At the charge 0 the same atoms were 0.3 eV lower as another defect, in HSE06, which isn't counted."]}}], "agreement_of_the_methods": "HSE06, r²SCAN+rVV10 and rev-vdW-DF2 agree on the sign of the formation energy from the elements, and span 0.50 eV, or 28% of the largest. From the vacuum, the 4 functionals' (0/-1) levels span 0.28 eV, or 5% of HSE06's gap.", "states": [{"charge": 0, "method": "HSE06", "net_spin_μB": 1, "structure": "One O lies 0.29 Å along the normal from a site of N, with 3 B at 1.42 and 1.55 (×2) Å. One H lies 1.52 Å along the normal and 1.09 Å sideways from a site of N, with 1 B at 1.32 Å. One H lies 1.52 Å along the normal and 1.09 Å sideways from a site of N, with 1 B at 1.32 Å. The sheet bends by 0.3 Å across the cell.", "largest_moments_μB": ["H 0.14", "H 0.14", "N 0.13", "N 0.13", "B 0.09", "B 0.09", "N 0.06"], "Bader_charges_e": ["O -1.62", "H -0.39", "H -0.39"], "one_electron_levels_in_the_gap_eV": {"HSE06": ["0.50: up, filled, 56% on N, 28% on H, 14% on B", "0.12: down, filled, 74% on N, 12% on H, 11% on B", "2.00: down, empty, 41% on N, 37% on H, 19% on B"], "r²SCAN+rVV10 with spin–orbit coupling": ["0.17: filled", "0.33: filled", "0.99: empty"]}, "nearest_atoms": ["O 0.41 0.24 -0.07", "H -0.63 0.62 1.77", "H 0.22 -0.86 1.77", "B -0.85 0.93 0.50", "B 0.38 -1.20 0.50", "B 1.64 0.95 -0.01", "N -0.87 -1.93 0.18", "N -2.11 0.21 0.18", "N -0.86 2.39 0.26", "N 1.64 -1.93 0.25", "N 2.86 0.22 0.03", "N 1.62 2.37 0.03", "B 2.87 -1.23 0.12", "B 0.37 3.10 0.12", "B -2.12 -1.22 0.12"]}, {"charge": -1, "method": "HSE06", "net_spin_μB": 0, "structure": "One O lies 0.07 Å along the normal from a site of N, with 3 B at 1.39 and 1.58 (×2) Å. One H lies 1.65 Å along the normal and 1.37 Å sideways from a site of N, with 1 B at 1.22 Å. One H lies 1.66 Å along the normal and 1.38 Å sideways from a site of N, with 1 B at 1.22 Å. The sheet bends by 0.6 Å across the cell.", "Bader_charges_e": ["O -1.61", "H -0.65", "H -0.65"], "one_electron_levels_in_the_gap_eV": {"HSE06": ["0.14: filled, 81% on N, 15% on B", "0.55: filled, 82% on N, 16% on B", "0.83: filled, 55% on N, 24% on H, 15% on B, 6% on O", "1.41: filled, 60% on N, 23% on H, 15% on B"], "r²SCAN+rVV10 with spin–orbit coupling": ["0.17 (×2): filled", "0.57 (×2): filled", "0.85 (×2): filled", "1.40 (×2): filled"]}, "charge_correction_eV": 0.93, "nearest_atoms": ["O 0.37 0.21 0.46", "H -0.80 0.97 2.18", "H 0.44 -1.18 2.18", "B 0.37 -1.29 0.97", "B -0.93 0.96 0.97", "B 1.57 0.91 0.36", "N 1.60 -1.98 0.41", "N -0.91 2.38 0.41", "N -0.92 -1.97 0.52", "N -2.16 0.19 0.52", "N 2.82 0.19 0.31", "N 1.57 2.35 0.31", "B 0.31 3.07 0.28", "B 2.81 -1.27 0.28", "B -2.14 -1.24 0.43"]}], "the_same_neutral_atoms_as_another_defect": {"lower_by_eV": {"HSE06": 0.26, "r²SCAN+rVV10": 0.13}, "method": "HSE06", "net_spin_μB": 1, "structure": "One O lies 0.08 Å along the normal and 0.05 Å sideways from a site of N, with 3 B at 1.44 (×2) and 1.63 Å. One H lies 3.56 Å from the sheet's middle plane, leaning from its nearest atom, with 1 H at 0.75 Å. One H lies 3.10 Å from the sheet's middle plane, leaning from its nearest atom, with 1 H at 0.75 Å. No covalent bond's length joins the H₂ to the sheet. The sheet bends by 0.3 Å across the cell."}, "run_times": ["r²SCAN+rVV10 single point in our DFT code (50 atoms): 9 s on 4 vCPUs (AMD EPYC).", "r²SCAN+rVV10 rough relaxations of the search, up to eight in turn, in our DFT code, 15 runs (52 atoms): 34 to 2,950 s each on 4 vCPUs (AMD EPYC 9755).", "relaxations with a learned potential, and not DFT (52 atoms): 5 s on one shared H100.", "r²SCAN+rVV10 single point in our DFT code, 5 runs (162 to 164 atoms): 28 to 119 s each on 16 vCPUs (AMD EPYC, AMD EPYC 9755).", "r²SCAN+rVV10 relaxation in our DFT code, 9 runs (164 atoms): 131 to 1,341 s each on 16 vCPUs (AMD EPYC 9755, Intel Xeon 6975P-C).", "HSE06 single point in our DFT code (162 atoms): 16 s on one H200.", "HSE06 relaxation in our DFT code, 10 runs (164 atoms): 16 to 75 s each on one H100.", "r²SCAN+rVV10 search for a lower electronic state in our DFT code, 4 runs (164 atoms): 144 to 368 s each on 16 vCPUs (AMD EPYC 9755, Intel Xeon 6975P-C, Intel Xeon Platinum 8488C).", "HSE06 search for a lower electronic state in our DFT code, 5 runs (164 atoms): 29 to 43 s each on one H100.", "screened hybrid single point in our DFT code (162 atoms): 33 s on one H200.", "screened hybrid single point with a search for a lower electronic state in our DFT code, 3 runs (164 atoms): 35 to 84 s each on one H100.", "rev-vdW-DF2 single point in our DFT code (162 atoms): 27 s on 16 vCPUs (AMD EPYC).", "rev-vdW-DF2 relaxation with a search for a lower electronic state in our DFT code, 3 runs (164 atoms): 148 to 320 s each on 16 vCPUs (AMD EPYC 9755, Intel Xeon 6975P-C).", "r²SCAN+rVV10 spin–orbit single point in our DFT code (162 atoms): 14 s on one H200.", "r²SCAN+rVV10 spin–orbit single point with a search for a lower electronic state in our DFT code, 3 runs (164 atoms): 14 to 23 s each on one H100."]}